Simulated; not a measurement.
{"formula": "WFe2", "space_group": "Fd-3m", "property": "Bader charges", "method": {"name": "r²SCAN, with Bader's analysis of the density", "program": "our DFT code", "known_error": "In our tests on over 100 crystals, our DFT code's and VASP's mean charges of an element differed by 0.01 e in the median, and by about 0.3 e at most, in perchlorates, where our DFT code's match a calculation with all the electrons."}, "notes": ["A Bader charge is not an oxidation state: in a salt it's usually smaller, and in an alloy it also counts how the atoms share the space.", "Our own script averages the atoms' charges, and gives any maximum of the density on a bond between two like atoms of a non-metal or metalloid to those atoms.", "Electrons between the atoms, as in an electride, count as an atom's unless the density has a maximum there.", "The values leave out spin–orbit coupling.", "The remaining notes are on the crystal's structure and ground state.", "r²SCAN puts the magnetic metals Cr, Fe and Co too low in energy beside many of their compounds, so one that has been made can seem unstable, most of all where that element is among its competing phases.", "r²SCAN can give a metal moments that are too large, or that the real one lacks, and can choose the wrong order."], "caution": "The crystal's structure or ground state is in some doubt; see the notes after the results.", "values": {"mean_charges_e": {"W": 0.24, "Fe": -0.12}, "mean_basin_volumes_Å3": {"W": 16.3, "Fe": 11.1}}, "structure": {"origin_choice": 2, "cell": {"a": 6.75}, "sites": [["W", "8a", 0.125, 0.125, 0.125], ["Fe", "16d", 0.5, 0.5, 0.5]], "relaxed_in": "r²SCAN", "starting_structure": "a calculated one from the Open Quantum Materials Database"}, "ground_state": {"method": "r²SCAN", "program": "our DFT code", "energy_above_hull_meV_per_atom": 141, "magnetic_order": "ferromagnetic"}, "notes_on_the_results": {"notes": ["The remaining notes are on the crystal's structure and ground state.", "Another structure of this formula, one from the Materials Project in space group P6_3/mmc, lies 9 meV per atom below the crystal."]}, "run_times": {"this_property": ["Our DFT code, r²SCAN single point with Bader charges (6 atoms, 12×12×12 k-mesh, spin-polarised): 51 s on 4 vCPUs (Intel Xeon)."]}}